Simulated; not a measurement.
{"formula": "TaWB3", "space_group": "Cmcm", "property": "electric field gradients and quadrupole couplings", "method": {"name": "r²SCAN", "program": "dft", "known_error": "In our tests on 74 crystals, 83 quadrupole couplings of various elements lay typically 10% from the measured ones, and within 25% four times in five, though small ones can be far off."}, "notes": ["The gradients are for atoms at rest. Vzz is the tensor's principal value of largest size. A coupling is the size of eQVzz/h, for the isotope's tabulated quadrupole moment Q (Stone, IAEA, INDC(NDS)-0833, 2021). A site's number counts its element's sites in the structure's order.", "Spin–orbit coupling is left out, which can move the gradients at and beside Ta and W. In our tests it moved some heavy elements' by next to nothing, and Bi's in Bi₂Se₃ by over half.", "We haven't compared a gradient at W with measurement, so the known error doesn't cover it."], "caution": "Some of these results are doubtful; see the notes after them.", "values": {"sites": {"Ta": {"Vzz_1e21_V_per_m2": 8.24, "asymmetry": 0.11, "isotope": "181Ta", "quadrupole_coupling_size_MHz": 632, "highest_NQR_line_MHz": 135}, "W": {"Vzz_1e21_V_per_m2": 9.0, "asymmetry": 0.95}, "B1": {"Vzz_1e21_V_per_m2": -0.36, "asymmetry": 0.32, "Vzz_axis": "along a", "isotope": "11B", "quadrupole_coupling_size_MHz": 0.352, "highest_NQR_line_MHz": 0.179}, "B2": {"Vzz_1e21_V_per_m2": -0.12, "asymmetry": 0.53, "Vzz_axis": "along a", "isotope": "11B", "quadrupole_coupling_size_MHz": 0.114, "highest_NQR_line_MHz": 0.06}, "B3": {"Vzz_1e21_V_per_m2": -0.35, "asymmetry": 0.72, "Vzz_axis": "along a", "isotope": "11B", "quadrupole_coupling_size_MHz": 0.342, "highest_NQR_line_MHz": 0.185}}}, "structure": {"cell": {"a": 3.237, "b": 19.171, "c": 3.096}, "sites": [["Ta", "4c", 0, 0.0709, 0.25], ["W", "4c", 0, 0.7984, 0.25], ["B", "4c", 0, 0.3823, 0.25], ["B", "4c", 0, 0.4768, 0.25], ["B", "4c", 0, 0.6701, 0.25]], "relaxed_in": "r²SCAN", "starting_structure": "a guess, made by putting other elements into a structure that a learned potential had relaxed, and scaling its cell"}, "ground_state": {"method": "r²SCAN", "program": "dft", "energy_above_hull_meV_per_atom": 30, "magnetic_order": "none"}, "notes_on_the_results": {"notes": ["By Löwdin's projections, B1's p orbital along the axis of Vzz holds 0.95 electrons, and the two across it 0.85 each on average; B2's p orbital along the axis of Vzz holds 0.94 electrons, and the two across it 0.85 each on average; B3's p orbital along the axis of Vzz holds 0.94 electrons, and the two across it 0.86 each on average. These counts move charge from anions to cations, so they compare only between sites with like neighbours, and to about 0.03 electron. In our tests an imbalance of under 0.2 electron followed the gradient poorly.", "At Ta and W, a coarser mesh of k-points may change the gradient by up to a quarter, or by 0.04 × 10²¹ V/m² where it is small.", "Where the asymmetry is near 1, Vzz's sign and axis say little."]}, "run_times": {"this_property": ["r²SCAN single point with electric field gradients, 2 runs (10 atoms): 9 s (1,920 k-points) and 15 s (3,888 k-points) on 16 vCPUs (AMD EPYC).", "r²SCAN single point (10 atoms, 900 k-points): 24 s on 4 vCPUs (AMD EPYC).", "Together these used 8.0 vCPU-minutes."]}}